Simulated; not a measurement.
{"formula": "CsYP2Se7", "space_group": "C2", "property": "Bader charges", "method": {"name": "r²SCAN+rVV10, with Bader's analysis of the density", "program": "our DFT code", "known_error": "In our tests on over 100 crystals, our DFT code's and VASP's mean charges of an element differed by 0.01 e in the median, and by about 0.3 e at most, in perchlorates, where our DFT code's match a calculation with all the electrons."}, "notes": ["Sites are numbered by element in the order of the structure's list, and are given only where an element's atoms differ by 0.05 e or more.", "A Bader charge is not an oxidation state: in a salt it's usually smaller, and in an alloy it also counts how the atoms share the space.", "Our own script averages the atoms' charges, and gives any maximum of the density on a bond between two like atoms of a non-metal or metalloid to those atoms.", "The remaining notes are on the crystal's structure and ground state.", "The gap in r²SCAN+rVV10 is typically 20 to 30% too narrow, by our tests."], "caution": "The crystal's structure or ground state is in some doubt; see the notes after the results.", "values": {"mean_charges_e": {"Cs": 0.84, "Y": 1.95, "P": 0.53, "Se": -0.55}, "charges_of_unlike_sites_e": {"Se1": -0.29, "Se2": -0.6, "Se3": -0.6, "Se4": -0.59}, "mean_basin_volumes_Å3": {"Cs": 39.9, "Y": 15.6, "P": 14.9, "Se": 35.4}}, "structure": {"cell": {"a": 9.386, "b": 10.512, "c": 6.865, "beta": 99.85}, "sites": [["Cs", "2a", 0, 0, 0], ["Y", "2b", 0, 0.6137, 0.5], ["P", "4c", 0.1917, 0.2588, 0.5993], ["Se", "2b", 0, 0.1222, 0.5], ["Se", "4c", 0.1226, 0.4172, 0.7658], ["Se", "4c", 0.1645, 0.6412, 0.1895], ["Se", "4c", 0.2141, 0.7962, 0.6638]], "relaxed_in": "r²SCAN+rVV10", "starting_structure": "a calculated one from the Open Quantum Materials Database"}, "ground_state": {"method": "r²SCAN+rVV10", "program": "our DFT code", "energy_above_hull_meV_per_atom": 37, "magnetic_order": "none"}, "notes_on_the_results": {"notes": ["The remaining notes are on the crystal's structure and ground state.", "The crystal's relaxation moved far from the starting structure."]}, "run_times": {"this_property": ["Our DFT code, r²SCAN+rVV10 single point with Bader charges (11 atoms, 120 k-points): 31 s on 16 vCPUs (Intel Xeon)."]}}